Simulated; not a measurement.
{"formula": "GaAlP2", "space_group": "P-4m2", "property": "point defect", "of": {"defect": "P vacancy"}, "method": {"name": "DD-RSH-CAM supercell at one k-point, with the atoms held where r²SCAN left them after a search in PBEsol, and corrected for its size", "program": "VASP 6.6.1, with our DFT code for the band gap and the permittivities, and pydefect 0.10.1 for the correction", "known_error": "Seven anion vacancies' levels were 0.2 eV from measured ones on average."}, "notes": ["Charges from +3 to −3 were calculated, in a supercell of 48 atoms whose images lie 10.2 Å apart. There, at one mean-value k-point, away from Γ, VASP relaxed 19 defect structures with PBEsol, and then, with r²SCAN, the best at each charge that the defect held. A relaxation stops, often at its first step in the second functional, once it is predicted to gain under 4 meV more in the first or 8 meV in the second, and that gain is counted. One that runs out of steps may have up to 50 meV left. The size correction (after Kumagai and Oba) uses a static permittivity of 10.4 to 10.5 by axis.", "The remaining notes are on the crystal's structure and ground state.", "The gap in r²SCAN is typically 20 to 30% too narrow, by our tests."], "caution": "Some of these results are doubtful; see the notes after them.", "structure": {"cell": {"a": 3.867, "c": 5.464}, "sites": [["Ga", "1a", 0, 0, 0], ["Al", "1c", 0.5, 0.5, 0.5], ["P", "2g", 0, 0.5, 0.2501]], "relaxed_in": "r²SCAN", "starting_structure": "a calculated one from the Materials Project"}, "values": {"host_band_gap_eV": 2.4, "stable_charges": [3, 1, -1], "further_charges_may_be_stable": true, "transition_levels": [{"charges": "+3/+1", "above_valence_band_eV": 0.32, "below_conduction_band_eV": 2.07}, {"charges": "+1/-1", "above_valence_band_eV": 1.59, "below_conduction_band_eV": 0.81}]}, "ground_state": {"method": "r²SCAN", "program": "our DFT code", "energy_above_hull_meV_per_atom": 4, "magnetic_order": "none"}, "notes_on_the_results": {"notes": ["VASP then ran DD-RSH-CAM on seven of the defect's structures and on the perfect cell, with the atoms held. Those are the states that were stable in r²SCAN or might become so, and the hybrid hasn't tested any other charge. The valence-band top is the perfect cell's highest level, moved by r²SCAN's step from its k-point to the true top, and the gap of 2.4 eV is DD-RSH-CAM's by our DFT code. DD-RSH-CAM's share of exact exchange falls from 100% at short range to 12% at long range, which is the inverse of the crystal's electronic permittivity, and is half way between at 0.4 Å.", "As the Fermi level rises through the gap, the defect's charge goes from +3 to +1, then −1. (+3/+1) lies 0.32 eV above the valence-band top and 2.07 eV below the conduction-band bottom. It takes more than one electron at once, but there the charge +2 lies 0.07 eV higher, so near that a negative U isn't shown. (+1/−1) lies 1.59 eV above the valence-band top and 0.81 eV below the conduction-band bottom. It takes more than one electron at once, but there the charge 0 lies 0.02 eV higher, so near that a negative U isn't shown.", "Counting from the valence-band top, the study from r²SCAN's energies, in HSE06's gap of 2.3 eV, has (+3/+1) at 0.24 eV; (+1/0) at 1.47 eV; (0/−1) at 1.56 eV. That puts (+3/+1) 2.05 eV, (+1/0) 0.81 eV and (0/−1) 0.72 eV below HSE06's conduction-band bottom.", "At a charge of +3, its 2 nearest Ga (at first 2.37 Å away) move about 0.55 Å outwards, and its 2 nearest Al (at first 2.37 Å away) move about 0.5 Å outwards. At a charge of +1, its 2 nearest Ga (at first 2.37 Å away) move by up to 0.3 Å outwards and 0.2 Å inwards, and its 2 nearest Al (at first 2.37 Å away) move about 0.05 Å inwards. At a charge of −1, its 2 nearest Ga (at first 2.37 Å away) move about 0.25 Å inwards, and its 2 nearest Al (at first 2.37 Å away) move about 0.3 Å inwards.", "Another form of this crystal is 1 meV per atom lower, so this one may be unstable to a distortion that this supercell can't hold."]}, "run_times": {"this_property": ["Our DFT code, r²SCAN DFPT permittivity and Born charges with their ground state (4 atoms, 245 k-points, 700-point k-mesh for the density and further k-points of its own for the field's response): 22 s on 4 vCPUs (Intel Xeon 6975P-C).", "Our DFT code, RPA@r²SCAN dielectric matrix at one q-point with its ground state (4 atoms, 4 k-points, 733 empty bands, 150 eV screening cutoff): 9 s on 4 vCPUs (Intel Xeon).", "Our DFT code, DD-RSH-CAM single point (4 atoms, 108 k-points): 6 s on 16 vCPUs (AMD EPYC).", "Our DFT code, DD-RSH-CAM's screened stand-in single point with band energies (4 atoms, 108 k-points, bands at 1 k-point): 12 s on 16 vCPUs (Intel Xeon).", "Our DFT code, r²SCAN single point (4 atoms, 108 k-points): 3 s on 4 vCPUs (AMD EPYC 9R45).", "Our DFT code, HSE06 single point with band energies (4 atoms, 108 k-points, bands at 1 k-point): 12 s on 16 vCPUs (Intel Xeon).", "Our DFT code, r²SCAN single point with band energies (4 atoms, 216 k-points, bands at 4 k-points): 5 s on 4 vCPUs (Intel Xeon 6975P-C).", "Our DFT code, r²SCAN DFPT Γ-point phonons, permittivity and Born charges with their ground state (4 atoms, 245 k-points, 700-point k-mesh for the density and further k-points of its own for the field's response): 22 s on 4 vCPUs (Intel Xeon 6975P-C).", "pydefect, finite-size charge corrections, 28 runs: 2 s each on 4 vCPUs (Intel Xeon), summing to 56 s.", "Its runs, timed or not, include those on the perfect crystal, and the semilocal search for the defect's structures."]}}